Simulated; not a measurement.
{"formula": "C14H10Cu2N6O", "space_group": "Pc", "property": "band gap under pressure", "method": {"name": "r²SCAN+rVV10, from cells of slightly less and more volume with the shape and atoms relaxed, at 0 K", "program": "dft", "known_error": "In our tests of r²SCAN on nine mostly stiff crystals without moments, the gap's dE/d ln V was on average 1.0 eV from the measured one and its dE/dP 7 meV per GPa, though a soft crystal's error per GPa can be many times that."}, "notes": ["The remaining notes are on the crystal's structure and ground state.", "r²SCAN binds monovalent Cu in oxides too weakly against divalent Cu and the metal, by about 0.1 eV for each Cu atom in our test against measurement. So it makes Cu₂O unstable against CuO and Cu, though the real one is stable.", "r²SCAN+rVV10 puts Cu's and Ag's filled d levels too high, so such a compound's gap is typically 0.6 to 1.1 eV too narrow, and can close."], "caution": "Some of these results are doubtful; see the notes after them.", "values": {"gap_slope_with_pressure_meV_per_GPa": null, "gap_slope_with_log_volume_eV": null, "least_direct_gap_slope_with_log_volume_eV": null, "hydrostatic_bulk_modulus_GPa": null}, "structure": {"cell": {"a": 6.581, "b": 8.496, "c": 14.113, "beta": 105.77}, "sites": [["Cu", "2a", 0, 0.1659, 0], ["Cu", "2a", 0.3642, 0.3301, 0.4825], ["C", "2a", 0.237, 0.1415, 0.5016], ["C", "2a", 0.2464, 0.4703, 0.9854], ["C", "2a", 0.4755, 0.3532, 0.7866], ["C", "2a", 0.5464, 0.3605, 0.703], ["C", "2a", 0.5992, 0.1644, 0.1936], ["C", "2a", 0.5929, 0.2706, 0.8678], ["C", "2a", 0.6302, 0.2746, 0.3586], ["C", "2a", 0.6805, 0.1412, 0.1141], ["C", "2a", 0.7201, 0.2466, 0.275], ["C", "2a", 0.7309, 0.2793, 0.7012], ["C", "2a", 0.8085, 0.2691, 0.6146], ["C", "2a", 0.8397, 0.2007, 0.7871], ["C", "2a", 0.9162, 0.3054, 0.2723], ["C", "2a", 0.9817, 0.2815, 0.1882], ["O", "2a", 0.4382, 0.2911, 0.3455], ["N", "2a", 0.1434, 0.026, 0.5057], ["N", "2a", 0.1661, 0.3506, 0.994], ["N", "2a", 0.6855, 0.3, 0.5281], ["N", "2a", 0.7675, 0.2814, 0.4498], ["N", "2a", 0.7745, 0.1974, 0.869], ["N", "2a", 0.8681, 0.1998, 0.1101], ["H", "2a", 0.1309, 0.3282, 0.1822], ["H", "2a", 0.3343, 0.4146, 0.7911], ["H", "2a", 0.4621, 0.4299, 0.6401], ["H", "2a", 0.445, 0.1183, 0.1922], ["H", "2a", 0.5427, 0.2662, 0.9348], ["H", "2a", 0.5927, 0.0737, 0.0509], ["H", "2a", 0.9215, 0.2469, 0.4621], ["H", "2a", 0.9688, 0.2266, 0.6228], ["H", "2a", 0.9859, 0.1382, 0.7907], ["H", "2a", 1.0152, 0.3721, 0.333]], "relaxed_in": "r²SCAN+rVV10", "starting_structure": "a measured one from the Crystallography Open Database"}, "ground_state": {"method": "r²SCAN+rVV10", "program": "dft", "energy_above_hull_meV_per_atom": 274, "band_gap_eV": 1.1, "magnetic_order": "none"}, "notes_on_the_results": {"notes": ["Under pressure the structure rearranges, with atoms moving by up to 0.15 Å, so the numbers that follow may be far off, and don't count as results. With 2% less and more volume (steps of 0.02 in ln V), and the shape and atoms relaxed, the pressure changes by +0.22 and −0.21 GPa, which is a bulk modulus of 10.7 GPa. Each 1% of volume changes a by −0.06%, b by 0.71% and c by 0.12%, and the angles too. The r²SCAN+rVV10 gap changes by +8 meV when squeezed and by −18 meV when stretched. Those make no single slope, as the bottom of the conduction bands moves to another k-point when squeezed. The squeezed side alone gives a dE/d ln V of −0.42 eV and the stretched side −0.89, and neither counts as a result. The least direct gap changes by +2 meV when squeezed and by −4 meV when stretched, so its dE/d ln V is −0.16 eV and its dE/dP is 14.7 meV per GPa.", "Its elastic constants didn't settle whether the structure is mechanically stable, and these results are for it with its symmetry kept.", "The remaining notes are on the crystal's structure and ground state.", "The crystal's relaxation moved far from the starting structure.", "Its volume ends 6% smaller and its cell's b ends 6% shorter than in the measured structure from which it began."]}, "run_times": {"this_property": ["r²SCAN+rVV10 relaxation in a fixed cell, 9 runs (66 atoms, 60 k-points): from 2.2 min (6 steps) to 5.8 min (11 steps) on 16 vCPUs, summing to 39 min.", "r²SCAN+rVV10 single point with band energies, 3 runs (66 atoms, 16 k-points): from 22 s (bands at 38 k-points) to 57 s (bands at 37 k-points) on 16 vCPUs, summing to 2.0 min.", "Together these used 11 vCPU-hours."]}}